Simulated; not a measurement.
{"formula": "BaSiAs2", "space_group": "C2/c", "property": "band gap", "method": {"name": "HSE06, without phonons or spin–orbit coupling, but for the values that name the coupling", "program": "dft", "known_error": "In our tests on 150 semiconductors to which it gave 1 to 4 eV, HSE06 missed the measured gap by 0.3 eV on average, and was up to about 1 eV too narrow in ionic ones."}, "notes": ["HSE06's band edges were sought on its k-mesh, at points where the ground state's bands lie at or near their edges, and where its own levels pointed to a narrower gap. So a place that symmetry doesn't fix is usually taken from those bands, and is only rough.", "Coordinates of k are in the reciprocal axes of the conventional cell."], "values": {"band_gap_eV": 1.23, "gap_type": "indirect", "valence_top_at": "near k = (0.2, 0.19, −0.1)", "conduction_bottom_at": "Γ", "least_direct_gap_eV": 1.26, "least_direct_gap_at": "Γ", "band_gap_with_spin_orbit_eV": 1.21}, "structure": {"cell": {"a": 10.766, "b": 10.767, "c": 15.131, "beta": 100.21}, "sites": [["Ba", "8f", 0.0358, 0.1869, 0.3966], ["Ba", "8f", 0.2159, 0.4367, 0.1121], ["Si", "8f", 0.1029, 0.1881, 0.6654], ["Si", "8f", 0.1455, 0.4369, 0.8332], ["As", "4e", 0, 0.4265, 0.25], ["As", "4e", 0, 0.9478, 0.25], ["As", "8f", 0.0465, 0.313, 0.93], ["As", "8f", 0.2053, 0.061, 0.5713], ["As", "8f", 0.2396, 0.1875, 0.251]], "relaxed_in": "r²SCAN+rVV10", "starting_structure": "a calculated one from the Alexandria database"}, "ground_state": {"method": "r²SCAN+rVV10", "program": "dft", "energy_above_hull_meV_per_atom": 0, "band_gap_eV": 0.87, "magnetic_order": "none"}, "notes_on_the_results": {"notes": ["At their nearest, the two edges' k-points lie 0.16 Å⁻¹ apart.", "The gap with spin–orbit coupling is HSE06's, less the 0.02 eV that the coupling takes from the gap in r²SCAN on this structure.", "In r²SCAN the coupling makes the gap direct."]}, "run_times": {"this_property": ["HSE06 single point with band energies (32 atoms, 12 k-points, bands at 5 k-points): 52 s on 32 vCPUs (AMD EPYC).", "r²SCAN single point (32 atoms, 16 k-points): 22 s on 4 vCPUs (AMD EPYC).", "r²SCAN single point (32 atoms, 48 k-points): 19 s on 16 vCPUs (AMD EPYC).", "r²SCAN single point with band energies, 3 runs (32 atoms, 30 k-points): from 32 s (bands at 43 k-points) to 45 s (bands at 77 k-points) on 16 vCPUs (AMD EPYC), summing to 1.8 min.", "r²SCAN+SOC single point with band energies (32 atoms, 24 k-points, with a search for the band edges over many further k-points): 67 s on 16 vCPUs (AMD EPYC).", "Together these used 81 vCPU-minutes.", "Of these, the runs added for a study of the band edges with spin–orbit coupling (methods run: r²SCAN, r²SCAN+SOC) used 53 vCPU-minutes.", "A calculation may also rest on runs that weren't added for it."]}}